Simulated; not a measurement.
{"formula": "Ca2P2Se6", "space_group": "P2_1/c", "property": "dielectric response", "method": {"name": "r²SCAN perturbation theory, at 0 K", "program": "dft", "known_error": "In our tests against measurements, in r²SCAN, electronic permittivities of main-group and closed-shell compounds were typically 4% too high (65 crystals), and static ones under 20 were 4% off (85, mostly measured at room temperature)."}, "notes": ["The indices and the reflectance, at normal incidence, hold well below the gap and above the vibrations, and the polarisability is by Clausius and Mossotti's relation. A single permittivity is a mean over directions, and the single index and the reflectance follow from the mean electronic permittivity. The principal indices are listed lowest first, and the birefringence is their spread.", "Tensors have x along a and y in the plane of a and b, and a Born tensor is that of the atom at its site's listed position, with a row for each direction of the field. An element's sites are numbered in the structure's order.", "The listed frequencies are harmonic, at Γ and transverse, with each degenerate set given once. Stability away from Γ wasn't calculated.", "The remaining notes are on the crystal's structure and ground state.", "The gap in r²SCAN is typically 20 to 30% too narrow, by our tests."], "caution": "Some of these results are doubtful; see the notes after them.", "values": {"static_permittivity": 11.3, "electronic_permittivity": 6.13, "ionic_permittivity": 5.13, "refractive_index": 2.48, "principal_refractive_indices": [2.452, 2.462, 2.512], "birefringence": 0.059, "reflectance_below_the_gap": 0.18, "electronic_polarisability_Å3_per_formula_unit": 38.1, "static_permittivity_tensor": [[10.8, 0, -0.1], [0, 9.73, 0], [-0.1, 0, 13.2]], "electronic_permittivity_tensor": [[6.02, 0, -0.04], [0, 6.06, 0], [-0.04, 0, 6.3]], "born_charges_e": [{"site": "Ca", "mean": 2.57, "tensor": [[2.58, -0.05, -0.14], [0.28, 2.55, -0.15], [0.09, -0.55, 2.56]]}, {"site": "P", "mean": 1.82, "tensor": [[2.02, -0.33, -0.22], [-0.3, 1.72, -0.42], [-0.07, -0.22, 1.72]]}, {"site": "Se1", "mean": -1.47, "tensor": [[-1.41, 0.4, 0.29], [0.3, -1.75, -0.19], [0.17, -0.16, -1.25]]}, {"site": "Se2", "mean": -1.46, "tensor": [[-1.66, 0.1, 0.14], [-0.04, -1.23, -0.04], [0.03, -0.31, -1.49]]}, {"site": "Se3", "mean": -1.45, "tensor": [[-1.53, 0.1, -0.07], [0.17, -1.29, -0.13], [-0.22, -0.31, -1.55]]}], "infrared_active_frequencies_cm-1": [40, 61, 69, 79, 91, 95, 96, 107, 107, 117, 122, 128, 130, 132, 134, 153, 157, 165, 177, 190, 196, 299, 304, 448, 459, 462, 469], "permittivity_that_each_adds": [0.02, 0.32, 0.01, 0.03, 0.0, 0.0, 0.19, 0.01, 1.51, 0.03, 0.57, 0.02, 0.38, 0.17, 0.1, 0.2, 0.69, 0.05, 0.02, 0.15, 0.27, 0.07, 0.08, 0.12, 0.01, 0.05, 0.05], "other_optical_frequencies_cm-1": [51, 65, 73, 78, 85, 86, 91, 103, 105, 106, 116, 131, 134, 141, 145, 151, 151, 157, 163, 169, 183, 183, 222, 224, 454, 458, 469, 476, 481, 485], "highest_polar_longitudinal_frequency_cm-1": 475}, "structure": {"cell": {"a": 6.897, "b": 7.575, "c": 11.697, "beta": 124.04}, "sites": [["Ca", "4e", 0.2145, 0.1154, 0.2529], ["P", "4e", 0.1289, 0.6064, 0.0636], ["Se", "4e", 0.0947, 0.1898, 0.9352], ["Se", "4e", 0.2737, 0.7011, 0.9493], ["Se", "4e", 0.3877, 0.0127, 0.7631]], "relaxed_in": "r²SCAN", "starting_structure": "a measured one from the Crystallography Open Database"}, "ground_state": {"method": "r²SCAN", "program": "dft", "energy_above_hull_meV_per_atom": 0, "magnetic_order": "none"}, "notes_on_the_results": {"notes": ["The k-mesh may be coarse for the vibrations. It wasn't refined further, since a small error in their forces would change the static permittivity by under 4%.", "Of the 5.13 that the ions add to the mean permittivity, 1.51 comes from the vibration at 107 cm⁻¹ (kinetic energy 60% Ca and 38% Se), 0.69 from that at 157 cm⁻¹ (52% Se and 41% Ca) and 0.57 from that at 122 cm⁻¹ (69% Se and 30% Ca). The lowest vibration that adds 0.1 or more is at 61 cm⁻¹ (80% Se and 13% P), and adds 0.32. The polar vibrations' mean frequency, weighted by what each adds and taken over inverse squares, is 116 cm⁻¹.", "The lowest optical vibration's kinetic energy is 79% Se and 17% Ca, and the highest one's 92% P.", "The structure's symmetry forbids piezoelectricity.", "The remaining notes are on the crystal's structure and ground state.", "Learned potentials relaxed some other structures of this formula and put them higher, and DFT didn't calculate them, so one may still be lower."]}, "run_times": {"this_property": ["r²SCAN DFPT Γ-point phonons, permittivity and Born charges with their ground state (20 atoms, 36 k-points, further k-points of its own for the field's response): 1.9 min on 16 vCPUs (AMD EPYC)."]}}